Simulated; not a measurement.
{"formula": "SrCuScSeS2", "space_group": "Cmcm", "property": "Seebeck coefficient against doping and temperature", "of": {"carriers": "holes"}, "method": {"name": "Boltzmann equation at a constant relaxation time, on HSE06's bands with spin–orbit coupling, as our own script fitted them to its levels and r²SCAN's", "program": "The DFT code and BoltzTraP2 26.3.1", "known_error": "In our only tests with gaps over 1 eV in r²SCAN, on three oxides and TiCoSb, whose gaps reach 2.2 eV, it fell short of all 14 measured coefficients, typically by a third. Our checks add no k-points between the lines that a note describes, so a value can occasionally be off by several times what they show, above all where many bands cross near an edge, as in a supercell."}, "notes": ["Each mass is that of one parabolic band with as many holes and the same conductivity or Seebeck coefficient.", "The values without an axis are for grains of all orientations side by side.", "While one sign of carrier conducts, the coefficient depends on how the relaxation time changes with energy, and not on its length. The second set of values has scattering in proportion to the density of states, which in doped crystals missed measurements by more, nearly always falling short, and sometimes had the wrong sign.", "Doping only moves the Fermi level in the static crystal's bands, which is crude at 10²¹ per cm³. Phonon drag and polarons are left out, and whether the crystal can be so doped or so heated isn't calculated.", "The remaining notes are on the crystal's structure and ground state.", "r²SCAN puts Cu's and Ag's filled d levels too high, so such a compound's gap is typically 0.6 to 1.1 eV too narrow, and can close."], "structure": {"cell": {"a": 3.869, "b": 13.177, "c": 10.028}, "sites": [["Sr", "4c", 0, 0.2385, 0.25], ["Cu", "4c", 0, 0.5299, 0.25], ["Sc", "4a", 0, 0, 0], ["Se", "4c", 0, 0.9184, 0.25], ["S", "8f", 0, 0.3725, 0.562]], "relaxed_in": "r²SCAN", "starting_structure": "a calculated one from the Open Quantum Materials Database"}, "values": {"net_doping_per_cm3": [1e+18, 1e+19, 1e+20, 1e+21], "seebeck_coefficient_microvolt_per_K": {"300 K": [462, 270, 122, 50], "600 K": [595, 399, 221, 89], "900 K": [669, 472, 282, 118]}, "seebeck_coefficient_with_scattering_by_density_of_states_microvolt_per_K": {"300 K": [394, 202, 49, 32], "600 K": [499, 304, 128, 56], "900 K": [574, 377, 192, 75]}, "seebeck_coefficient_by_axis_microvolt_per_K": {"a": {"300 K": [457, 265, 112, 48], "600 K": [582, 386, 209, 86], "900 K": [658, 461, 272, 116]}, "b": {"300 K": [456, 263, 103, 23], "600 K": [560, 364, 181, 59], "900 K": [630, 433, 244, 116]}, "c": {"300 K": [474, 283, 140, 55], "600 K": [619, 423, 244, 95], "900 K": [688, 490, 298, 121]}}, "conductivity_over_relaxation_time_1e18_per_ohm_m_s": {"300 K": [0.044, 0.43, 3.6, 28], "600 K": [0.035, 0.35, 3.3, 28], "900 K": [0.031, 0.31, 3.0, 27]}, "conductivity_over_relaxation_time_by_axis_1e18_per_ohm_m_s": {"a": {"300 K": [0.081, 0.78, 6.3, 42], "600 K": [0.06, 0.59, 5.4, 41], "900 K": [0.05, 0.5, 4.8, 39]}, "b": {"300 K": [0.009, 0.088, 0.7, 2.8], "600 K": [0.0062, 0.061, 0.53, 2.7], "900 K": [0.0046, 0.045, 0.42, 2.7]}, "c": {"300 K": [0.042, 0.42, 3.8, 41], "600 K": [0.04, 0.4, 3.9, 40], "900 K": [0.039, 0.39, 3.9, 38]}}, "undoped_seebeck_coefficient_microvolt_per_K": {"900 K": -40}, "undoped_seebeck_coefficient_with_scattering_by_density_of_states_microvolt_per_K": {"900 K": -252}, "undoped_seebeck_coefficient_by_axis_microvolt_per_K": {"a": {"900 K": -152}, "b": {"900 K": -682}, "c": {"900 K": 454}}, "undoped_conductivity_over_relaxation_time_1e18_per_ohm_m_s": {"900 K": 0.00016}, "undoped_conductivity_over_relaxation_time_by_axis_1e18_per_ohm_m_s": {"a": {"900 K": 0.00029}, "b": {"900 K": 5.9e-05}, "c": {"900 K": 0.00014}}, "undoped_carriers_of_each_sign_per_cm3": {"900 K": 2500000000000000.0}, "fermi_level_below_the_valence_band_top_eV": {"300 K": [-0.07, -0.01, 0.08, 0.27], "600 K": [-0.22, -0.1, 0.04, 0.26], "900 K": [-0.39, -0.21, -0.02, 0.24]}, "conductivity_mass_in_electron_masses": {"300 K": [0.64, 0.66, 0.78, 0.99], "600 K": [0.8, 0.8, 0.86, 1.0], "900 K": [0.9, 0.9, 0.93, 1.1]}, "seebeck_mass_in_electron_masses": {"300 K": [0.79, 0.8, 0.99, 1.7], "600 K": [1.1, 1.1, 1.2, 1.6], "900 K": [1.3, 1.3, 1.4, 1.5]}, "highest_power_factor_over_relaxation_time_1e10_W_per_m_K2_s": {"300 K": 8.0, "600 K": 24, "900 K": 39}, "doping_at_that_power_factor_per_cm3": {"300 K": 5e+20, "600 K": 6e+20, "900 K": 7e+20}, "seebeck_coefficient_at_that_power_factor_microvolt_per_K": {"300 K": 71, "600 K": 117, "900 K": 146}, "with_a_coefficient_of_at_least_100_microvolt_per_K": {"highest_power_factor_over_relaxation_time_1e10_W_per_m_K2_s": {"300 K": 6.3}, "doping_at_that_power_factor_per_cm3": {"300 K": 2e+20}, "seebeck_coefficient_at_that_power_factor_microvolt_per_K": {"300 K": 100}}, "gap_of_these_bands_eV": 1.68}, "ground_state": {"method": "r²SCAN", "program": "dft", "energy_above_hull_meV_per_atom": 24, "magnetic_order": "none"}, "notes_on_the_results": {"notes": ["The bands are r²SCAN's, corrected by a fit to HSE06's own levels at 39 k-points. Near the edges the fit misses a point that is left out of it by about 3 meV, on average.", "The bands have a gap of 1.68 eV, against a gap of 1.04 eV in r²SCAN with spin–orbit coupling.", "Within 0.3 eV of their top, the valence bands have maxima at Γ (one valley) and at Γ (one valley, 0.13 eV lower).", "The sums count the calculated bands' states within 1.2 eV of the band edges, with BoltzTraP2's limit on the Fermi function's argument (fd._FD_XMAX) set to 60. For the second set, our script finds the mean squared velocity at each energy in bins of 0.005 meV, on up to eight randomly shifted k-meshes.", "BoltzTraP2 interpolated the bands from 695 k-points that symmetry leaves distinct, and misses further points near the edges by about 1 meV. The crystal's lattice planes lie up to 10.0 Å apart, so each k-point near a band edge was put on a line of 16 across the zone, at right angles to those planes. As a check, the sums were repeated with lines of half as many, and with a Fourier series that is smoother from one line to the next, each time with other random shifts. That changes the given tables of Seebeck coefficients and conductivities by 1% or less, with a coefficient's size taken as at least 86 μV/K and at most 500.", "The undoped values hang on the gap, and the coefficient above all on the assumption that electrons and holes have the same relaxation time. At 900 K they hold only for a perfect crystal, since a real one's defects can outnumber so few carriers. At 300 and 600 K so few carriers cross the gap that they aren't given.", "The highest power factor is sought among the dopings of 10¹⁷ to 10²¹ per cm³ that give the coefficient the carriers' own sign, and leave the Fermi level within 0.5 eV of the gap. At 300 K its coefficient is under 100 μV/K in size, so the carriers' own conduction of heat would leave a poor thermoelectric."]}, "run_times": {"this_property": ["r²SCAN+SOC single point with band energies, 6 runs (12 atoms, 48 k-points): from 8 s (bands at 9 k-points) to 55 s (bands at 74 k-points) on 16 vCPUs (Intel Xeon), summing to 2.4 min.", "Gaussian-process model of a hybrid's correction to the bands, 3 runs: 1 s each on 4 vCPUs (Intel Xeon), summing to 3 s.", "HSE06+SOC single point with band energies, 2 runs (12 atoms, 20 k-points, light settings): 1.8 min (bands at 12 k-points) and 2.1 min (bands at 18 k-points) on 16 vCPUs (Intel Xeon).", "r²SCAN+SOC single point with band energies, 6 runs (12 atoms, 48 k-points, bands at 90 k-points): 58 to 89 s each on 16 vCPUs (Intel Xeon), summing to 7.3 min.", "BoltzTraP2, band interpolation and Boltzmann transport, 3 runs (12 atoms, 9 bands): from 11 s (370 irreducible k-points) to 13 s (695 irreducible k-points) on 4 vCPUs (AMD EPYC), summing to 37 s.", "BoltzTraP2, band interpolation and search for valleys (12 atoms, 9 bands, 161 irreducible k-points): 4 s on 4 vCPUs (AMD EPYC).", "Together these used 3.7 vCPU-hours."]}}